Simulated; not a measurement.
{"formula": "PbTiO3", "space_group": "P4mm", "property": "the gap in a hybrid whose exact exchange follows the crystal's screening at every distance", "method": {"name": "a range-separated dielectric-dependent hybrid, starting from the crystal as relaxed in r²SCAN", "program": "dft", "run_in": "DD-RSH-CAM with spin–orbit coupling", "in_general": "DD-RSH-CAM (Chen et al., 2018, Phys. Rev. Materials 2, 073803) has full exact exchange at short range, and at long range a share 1/ε∞, by r²SCAN. Elements beyond Ni bring spin–orbit coupling, except beside some lanthanides. Zero-point motion is omitted. On 37 semiconductors without O or Cu, at measured cells, its mean error was 0.16 eV, and plain HSE06's 0.22. Many oxides' gaps are 0.5 to 1 eV too wide. The DFT code gives the permittivity, the screening and the levels. Our own scripts fit the range, and find the band edges, taking levels between the k-mesh's points from a like hybrid of shorter range.", "caveats": ["Where a band edge is made of d levels whose shell isn't full, DD-RSH-CAM's gap can be far too wide: by 1 to 3 eV in the monoxides from MnO to NiO (Liu et al., 2020, J. Phys.: Condens. Matter 32, 015502). In our tests it is 0.7 eV too wide in TiO₂, whose shell is empty, and in LiCoO₂, whose cobalt has no moment, it is 6.5 eV where HSE06 gives 4.2."]}, "notes": ["The DFT code calculated the crystal as relaxed in r²SCAN, with no atom moved, and made its orbitals self-consistent in the dielectric-dependent hybrid DD-RSH-CAM. Here its share of exact exchange falls from 100% at short range to 16.8% at long range, and the rest is PBE's. The share is half way down when two electrons are 0.35 Å apart.", "Where a band edge is made of d levels whose shell isn't full, DD-RSH-CAM's gap can be far too wide: by 1 to 3 eV in the monoxides from MnO to NiO (Liu et al., 2020, J. Phys.: Condens. Matter 32, 015502). In our tests it is 0.7 eV too wide in TiO₂, whose shell is empty, and in LiCoO₂, whose cobalt has no moment, it is 6.5 eV where HSE06 gives 4.2."], "structure": {"cell": {"a": 3.842, "c": 4.486}, "sites": [["Pb", "1a", 0, 0, 0], ["Ti", "1b", 0.5, 0.5, 0.4515], ["O", "1b", 0.5, 0.5, 0.8397], ["O", "2c", 0.5, 0, 0.3486]], "relaxed_in": "r²SCAN", "starting_structure": "a measured one from the Crystallography Open Database"}, "values": {"band_gap_by_DD-RSH-CAM_in_eV": 3.75, "excess_of_the_least_direct_gap_over_the_band_gap_by_DD-RSH-CAM_in_eV": 0.37, "electronic_permittivity_by_r²SCAN": 5.94, "inverse_range_of_the_screening_in_Å⁻¹": 1.38}, "notes_on_the_results": {"notes": ["The share at long range is the inverse of the electronic permittivity, which by perturbation theory in r²SCAN is 5.94, the mean of the principal values 5.73, 6.04 and 6.04.", "The inverse range, μ = 1.38 Å⁻¹, is fitted to the screening, as calculated at 276 wavevectors in the random-phase approximation on r²SCAN's bands.", "Band gap in DD-RSH-CAM, with spin–orbit coupling: 3.75 eV, indirect, from a point near k = (0.49, 0, 0) to Z. The least direct gap is 4.12 eV, at X. Without the coupling the band gap is 3.77 eV. Here k is in the reciprocal axes of the conventional cell."]}, "run_times": {"this_calculation": ["r²SCAN DFPT permittivity and Born charges with their ground state (5 atoms, 150 k-points, further k-points of its own for the field's response): 5 s on 4 vCPUs (AMD EPYC).", "RPA@r²SCAN dielectric matrix at one q-point with its ground state (5 atoms, 8 k-points, 594 empty bands, 150 eV screening cutoff): 3 s on 4 vCPUs (AMD EPYC).", "DD-RSH-CAM single point (5 atoms, 180 k-points): 11 s on 16 vCPUs (AMD EPYC).", "DD-RSH-CAM's screened stand-in single point with band energies (5 atoms, 180 k-points, bands at 2 k-points): 15 s on 16 vCPUs (AMD EPYC).", "r²SCAN+SOC single point with band energies (5 atoms, 5×5×5 k-mesh, with a search for the band edges over many further k-points): 9 s on 4 vCPUs (Intel Xeon).", "DD-RSH-CAM+SOC single point (5 atoms, 180 k-points): 44 s on 16 vCPUs (AMD EPYC).", "DD-RSH-CAM's screened stand-in+SOC single point with band energies (5 atoms, 180 k-points, bands at 2 k-points): 1.8 min on 16 vCPUs (Intel Xeon).", "Together these used 48 vCPU-minutes."]}}